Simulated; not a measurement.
{"formula": "Na2CuScF7", "space_group": "Pnma", "property": "band gap", "method": {"name": "HSE06, without phonons or spin–orbit coupling", "program": "dft", "known_error": "In our tests on 44 magnetic insulators of 3d metals, HSE06 missed the measured gap, mostly an edge of absorption, by 0.7 eV on average, and was usually too wide."}, "notes": ["Excitations within a partly filled d shell can absorb light far below this gap.", "The remaining notes are on the crystal's structure and ground state.", "r²SCAN can choose the wrong magnetic order, or give one to a crystal that really has none."], "caution": "The crystal's structure or ground state is in some doubt; see the notes after the results.", "structure": {"cell": {"a": 10.191, "b": 7.183, "c": 7.534}, "sites": [["Na", "4a", 0, 0, 0], ["Na", "4c", 0.2396, 0.25, 0.28], ["Cu", "4b", 0, 0, 0.5], ["Sc", "4c", 0.2226, 0.25, 0.7541], ["F", "4c", 0.0794, 0.25, 0.5128], ["F", "4c", 0.1439, 0.25, 0.0049], ["F", "4c", 0.344, 0.25, 0.5456], ["F", "8d", 0.1247, 0.0003, 0.7379], ["F", "8d", 0.1395, 0.5578, 0.3475]], "relaxed_in": "r²SCAN", "starting_structure": "a measured one from the Crystallography Open Database"}, "values": {"band_gap_eV": 4.71, "gap_type": "direct", "valence_top_at": "Γ", "conduction_bottom_at": "Γ", "least_direct_gap_eV": 4.71, "sizes_of_the_largest_moments_within_atomic_spheres_μB": {"Cu": 0.83}}, "ground_state": {"method": "r²SCAN", "program": "dft", "energy_above_hull_meV_per_atom": 13, "band_gap_eV": 1.36, "magnetic_order": "antiferromagnetic"}, "notes_on_the_results": {"notes": ["The remaining notes are on the crystal's structure and ground state.", "The crystal's relaxation moved far from the starting structure.", "Its volume ends 6% smaller than in the measured structure from which it began, which is beyond the usual error."]}, "run_times": {"this_property": ["HSE06 single point with band energies (44 atoms, 18 k-points, bands at 6 k-points, spin-polarised): 82 s on 32 vCPUs (AMD EPYC)."]}}